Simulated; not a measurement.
{"formula": "Fe2Ni2Ga", "space_group": "R-3m", "property": "Bader charges", "method": {"name": "r²SCAN, with Bader's analysis of the density", "program": "our DFT code", "known_error": "In our tests on over 100 crystals, our DFT code's and VASP's mean charges of an element differed by 0.01 e in the median, and by about 0.3 e at most, in perchlorates, where our DFT code's match a calculation with all the electrons."}, "notes": ["A Bader charge is not an oxidation state: in a salt it's usually smaller, and in an alloy it also counts how the atoms share the space.", "Our own script averages the atoms' charges, and gives any maximum of the density on a bond between two like atoms of a non-metal or metalloid to those atoms.", "Electrons between the atoms, as in an electride, count as an atom's unless the density has a maximum there.", "The remaining notes are on the crystal's structure and ground state.", "r²SCAN puts the magnetic metals Cr, Fe and Co too low in energy beside many of their compounds, so one that has been made can seem unstable, most of all where that element is among its competing phases.", "r²SCAN can give a metal moments that are too large, or that the real one lacks, and can choose the wrong order."], "caution": "The crystal's structure or ground state is in some doubt; see the notes after the results.", "structure": {"cell": {"a": 3.999, "c": 12.624}, "sites": [["Fe", "6c", 0, 0, 0.2019], ["Ni", "6c", 0, 0, 0.3993], ["Ga", "3a", 0, 0, 0]], "relaxed_in": "r²SCAN", "starting_structure": "a calculated one from the Alexandria database"}, "values": {"mean_charges_e": {"Fe": 0.26, "Ni": -0.34, "Ga": 0.17}, "mean_basin_volumes_Å3": {"Fe": 11.1, "Ni": 12.0, "Ga": 12.1}}, "ground_state": {"method": "r²SCAN", "program": "our DFT code", "energy_above_hull_meV_per_atom": 50, "magnetic_order": "ferromagnetic"}, "notes_on_the_results": {"notes": ["The remaining notes are on the crystal's structure and ground state.", "The crystal's relaxation moved far from the starting structure.", "The crystal's relaxation began in space group C2/m with 5 atoms in the primitive cell, and ended within 0.03 Å of the higher symmetry of space group R-3m."]}, "run_times": {"this_property": ["Our DFT code, r²SCAN single point with Bader charges (5 atoms, 1,470 k-points, spin-polarised): 49 s on 16 vCPUs (AMD EPYC)."]}}